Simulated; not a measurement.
{"formula": "LiCa2CuN2", "space_group": "P4_2/mnm", "property": "relaxed structure and formation energy", "method": {"name": "r²SCAN", "program": "dft", "known_error": "On compounds other than oxides and halides in our tests, it missed measured formation enthalpies by 0.06 eV per atom and volumes by 1.6% on average. Its competing phases and elements may have used any of our builds. Put on one zero, their energies agreed within 0.13 meV per atom in nine of ten, but about one magnetic run in fifty ended in another state."}, "notes": ["A learned potential took the relaxation's first steps, and DFT finished it. No distortion of lower symmetry was looked for, except any that an order of spins or orbitals brings, so the crystal may be unstable against one.", "The hull is built from a list of measured and predicted phases of these elements, in the same method. Most of those were relaxed by a learned potential and then loosely by DFT, which in a few left the potential's cell as it was.", "In our tests the cohesive energies of 22 transition metals missed by 0.4 eV per atom on average, and a compound carries its elements' errors in proportion.", "The formation energy is relative to bcc Li, fcc Ca, fcc Cu and N₂ molecules.", "Our list of phases has no other structure of this formula, so none was compared.", "The relaxed crystal is itself among the listed phases, one from the Materials Project.", "The gap in r²SCAN is typically 20 to 30% too narrow, by our tests."], "values": {"formation_energy_eV_per_atom": -0.76, "energy_above_hull_meV_per_atom": 0, "cohesive_energy_eV_per_atom": 3.96, "band_gap_eV": 1.29, "gap_is_direct": true, "least_direct_gap_eV": 1.29, "density_g_per_cm3": 3.25, "volume_Å3_per_atom": 15.21, "magnetic_order": "none", "dimensions_of_bonding": 3, "is_polar": false, "nearest_neighbours_Å": {"Cu–N": 1.84, "Li–N": 1.88, "Ca–N": 2.49}, "neighbours": {"Li": "2 N at 1.88 Å (180° apart)", "Ca": "4 N at 2.49 Å [CaN₄ tetrahedron, angles 97 to 116°]", "Cu": "2 N at 1.84 Å (180° apart)", "N": "1 Cu at 1.84 Å, 1 Li at 1.88 Å and 4 Ca at 2.49 Å [NCuLiCa₄ octahedron, angles 83 to 97°]"}, "shortest_distances_of_other_pairs_Å": {"Li–Ca": 3.1, "Ca–Cu": 3.1, "Li–Cu": 3.3, "Ca–Ca": 3.3}, "lowest_mixture_of_other_formulas": [{"formula": "CaCuN", "space_group": "P4_2/mmc", "share_of_atoms": 0.5, "formation_energy_eV_per_atom": -0.658, "structure_is_from": "Alexandria"}, {"formula": "LiCaN", "space_group": "Pnma", "share_of_atoms": 0.5, "formation_energy_eV_per_atom": -0.776, "structure_is_from": "the Materials Project"}], "energy_above_that_mixture_meV_per_atom": -43}, "structure": {"cell": {"a": 5.262, "c": 6.592}, "sites": [["Li", "2a", 0, 0, 0], ["Ca", "4d", 0, 0.5, 0.25], ["Cu", "2b", 0, 0, 0.5], ["N", "4f", 0.2524, 0.2524, 0]], "relaxed_in": "r²SCAN", "before_relaxation": {"source": "a calculated one from the Materials Project", "space_group": "P4_2/mnm", "cell": {"a": 5.304, "c": 6.629}, "sites": [["Li", "2a", 0, 0, 0], ["Ca", "4d", 0, 0.5, 0.25], ["Cu", "2b", 0, 0, 0.5], ["N", "4f", 0.2518, 0.2518, 0]]}}, "notes_on_the_results": {"notes": ["Through its 4 N, Ca shares edges with 2 Ca, and corners with 8 Ca (Ca–N–Ca 97 to 179°). That count leaves out Li and Cu.", "No moments survive from a start with parallel spins.", "The band gap is direct, at Γ."]}, "run_times": {"relaxation_and_ground_state": ["The learned potential PET-MAD, first guess at the structure, which DFT may not use (12 atoms): 11 s on 4 vCPUs (AMD EPYC).", "r²SCAN single point, 2 runs (12 atoms): 11 s (54 k-points, spin-polarised) and 11 s (200 k-points) on 4 vCPUs (Intel Xeon).", "r²SCAN relaxation (12 atoms, 54 k-points, 4 steps): 7 s on 4 vCPUs (AMD EPYC).", "r²SCAN single point with band energies, 2 runs (12 atoms, 54 k-points): 9 s (bands at 3 k-points) and 14 s (bands at 42 k-points) on 4 vCPUs (Intel Xeon).", "Together these used 4.2 vCPU-minutes."]}}